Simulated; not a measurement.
{"formula": "RbK3(TeO3)2", "space_group": "P-3", "property": "Bader charges", "method": {"name": "r²SCAN, with Bader's analysis of the density", "program": "our DFT code", "known_error": "In our tests on over 100 crystals, our DFT code's and VASP's mean charges of an element differed by 0.01 e in the median, and by about 0.3 e at most, in perchlorates, where our DFT code's match a calculation with all the electrons."}, "notes": ["A Bader charge is not an oxidation state: in a salt it's usually smaller, and in an alloy it also counts how the atoms share the space.", "Our own script averages the atoms' charges, and gives any maximum of the density on a bond between two like atoms of a non-metal or metalloid to those atoms.", "The values leave out spin–orbit coupling.", "The remaining notes are on the crystal's structure and ground state.", "The gap in r²SCAN is typically 20 to 30% too narrow, by our tests."], "values": {"mean_charges_e": {"Rb": 0.85, "K": 0.86, "Te": 2.13, "O": -1.28}, "mean_basin_volumes_Å3": {"Rb": 26.0, "K": 20.4, "Te": 24.8, "O": 19.5}}, "structure": {"cell": {"a": 6.36, "c": 7.241}, "sites": [["Rb", "1a", 0, 0, 0], ["K", "1b", 0, 0, 0.5], ["K", "2d", "1/3", "2/3", 0.3771], ["Te", "2d", "1/3", "2/3", 0.8433], ["O", "6g", 0.1048, 0.3838, 0.7256]], "relaxed_in": "r²SCAN", "starting_structure": "a calculated one, made by putting other elements into a structure from the Materials Project or the Crystallography Open Database and relaxing it with the learned potential PET-OMat"}, "ground_state": {"method": "r²SCAN", "program": "our DFT code", "energy_above_hull_meV_per_atom": 6, "magnetic_order": "none"}, "run_times": {"this_property": ["Our DFT code, r²SCAN single point with Bader charges (12 atoms, 144 k-points): 12 s on 4 vCPUs (AMD EPYC)."]}}